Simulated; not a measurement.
{"material": "amorphous Ti₉₂La₈ oxide", "nominal_atomic_percent": {"La": 2.7, "O": 66.22, "Ti": 31.08}, "how_its_cells_were_made": "The learned potential PET-MAD-S 1.6 cooled 6 melts of about 100 atoms (starting temperature 2800 to 3300 K) at 61 to 73 K/ps, with its pressure corrected to DFT's, to 45% of their starting temperature, and then to 300 K in a few ps. VASP, in r²SCAN+rVV10 without spin, then relaxed each glass's atoms and volume at 0 K. Springs kept the hot anions from pairing. So fast a quench leaves more disorder than a real glass has, and the composition may really crystallise or unmix.", "cell": "Number 4 of 6. One cell's values scatter about the glass's.", "atoms_in_the_cell": {"La": 2, "O": 65, "Ti": 31}, "structure": {"method": "A learned potential's quench, last relaxed in r²SCAN+rVV10 by our DFT code.", "cubic_cell_side_angstrom": 10.462, "positions_angstrom": {"La": [[2.68, 3.39, 4.76], [8.97, 4.57, 1.28]], "O": [[3.31, 0.38, 0.28], [0.38, 8.65, 10.18], [4.63, 4.06, 1.58], [9.1, 2.17, 0.59], [2.42, 4.88, 2.82], [0.81, 3.75, 0.75], [1.89, 8.05, 2.26], [2.98, 5.88, 0.3], [5.55, 4.41, 4.69], [6.43, 6.49, 6.53], [10.36, 4.87, 3.22], [1.06, 0.15, 1.54], [5.76, 6.1, 0.03], [7.13, 8.04, 3.09], [5.14, 7.87, 4.71], [8.22, 6.84, 0.91], [8.16, 5.67, 4.56], [10.18, 2.12, 2.94], [1.31, 9.32, 4.83], [10.23, 3.36, 5.44], [2.39, 2.31, 2.0], [4.48, 7.23, 8.47], [3.86, 0.42, 5.8], [2.01, 10.1, 8.2], [4.49, 1.4, 8.44], [8.21, 8.41, 5.35], [1.61, 1.31, 4.59], [1.17, 5.48, 6.17], [7.73, 0.23, 2.17], [5.8, 9.3, 7.24], [2.83, 8.41, 10.25], [6.73, 1.65, 6.87], [1.24, 6.45, 8.72], [4.72, 7.62, 1.87], [9.18, 0.15, 4.67], [6.42, 10.43, 4.59], [7.25, 2.88, 2.36], [2.16, 1.9, 7.09], [7.0, 4.21, 7.56], [6.91, 0.91, 9.55], [2.67, 6.95, 4.22], [0.22, 8.2, 6.82], [8.5, 9.9, 7.7], [3.46, 3.23, 10.08], [0.2, 6.95, 4.42], [9.74, 8.9, 2.59], [8.29, 9.35, 0.0], [9.17, 2.43, 8.13], [4.53, 2.23, 3.48], [2.97, 8.46, 6.45], [9.21, 5.14, 9.2], [3.96, 5.94, 6.31], [6.69, 5.37, 2.49], [6.73, 3.38, 10.08], [9.28, 5.78, 6.83], [4.62, 4.46, 8.44], [0.29, 6.49, 1.2], [3.47, 9.96, 3.07], [0.78, 1.27, 9.79], [0.15, 0.64, 6.6], [5.52, 9.13, 9.99], [5.41, 1.23, 1.16], [7.58, 7.47, 8.69], [1.22, 3.64, 8.36], [4.18, 3.22, 6.46]], "Ti": [[1.74, 10.04, 9.93], [2.18, 0.0, 6.25], [1.54, 7.35, 5.8], [5.32, 4.73, 6.53], [5.73, 3.66, 3.02], [9.88, 5.23, 4.98], [0.47, 1.88, 8.09], [7.39, 2.45, 8.33], [4.63, 7.62, 6.67], [9.53, 9.49, 6.32], [0.45, 1.93, 1.28], [4.45, 7.51, 10.17], [4.98, 0.47, 9.96], [2.6, 4.07, 1.1], [0.3, 5.16, 7.98], [3.86, 8.14, 3.38], [7.1, 7.09, 4.85], [10.3, 1.7, 4.72], [3.79, 1.09, 2.19], [1.03, 9.46, 2.98], [6.55, 6.88, 1.7], [1.21, 6.28, 2.96], [7.43, 1.55, 1.01], [9.41, 8.28, 0.87], [7.3, 9.21, 8.9], [5.65, 0.32, 6.2], [1.56, 7.04, 10.4], [3.43, 2.87, 8.17], [7.94, 5.79, 8.02], [7.82, 9.74, 3.69], [5.18, 4.32, 10.2]]}}, "density": {"method": "The volume that VASP's r²SCAN+rVV10 gave after the learned potential's quench.", "known_error": "It was 4% from the measured density (root mean square) in 45 oxide glasses and dense films.", "g_per_cm3": 4.06}, "thermal_conductivity": {"method": "Calculated by the harmonic theory of Allen and Feldman, in r²SCAN+rVV10 without spin, by our plane-wave PAW DFT code. That relaxed the cell's atoms again at its volume, to 0.003 eV/Å, and found its force constants by perturbation theory, at 500 eV and Γ. They were interpolated to 4×4×4 wavevectors, with the long-ranged forces of the Born charges. A mode's diffusivity sums its couplings to the others by the heat flux, and we gave that sum's delta function a Gaussian's standard deviation of 1.2 meV, which is four spacings of the lower half of the modes. The modes have Bose–Einstein statistics, and the structure is frozen at every temperature. Anharmonicity, the long free paths of sound waves, any electrons' heat and a film's interfaces are left out.", "known_error": "It usually reads low, and it failed its check on films. For about 55 bulk oxide glasses at room temperature, it gave a median 0.8 of the measured value, and 0.65 to 1.1 for eight in ten. About a quarter of those were measured as diffusivities, which we multiplied by our own heat capacities. For 19 oxide and nitride films the median was 0.8 too, but that range was 0.5 to 1.6, and it predicted the changes between one laboratory's films no better than assuming none. In–Zn and In–Ga–Zn oxides read 0.45 to 0.75, and no oxide of Hf or Zr could be checked. Other temperatures are nearly unchecked, and the cold values can be much lower still, as Si₃N₄'s was at 100 K.", "cautions": ["Some of these results are doubtful; see the notes after them."], "at_300_k_w_per_m_k": 1.15, "along_x_y_and_z_at_300_k_w_per_m_k": [1.09, 1.19, 1.16], "by_temperature_w_per_m_k": {"100 K": 0.528, "150 K": 0.762, "200 K": 0.933, "250 K": 1.06, "300 K": 1.15, "400 K": 1.26, "500 K": 1.33, "600 K": 1.37}, "notes_on_the_results": {"cautions": ["In this cell, some interpolated modes away from Γ are imaginary, and are left out.", "In this cell, halving or doubling the Gaussian changes the value at 100 K by 14%."]}}, "dielectric_response": {"method": "Perturbation theory in r²SCAN+rVV10 by our DFT code, on a shifted 2×2×2 mesh, with the ions' part from the harmonic modes at Γ. One soft mode can dominate that part in a cell.", "known_error": "These weren't themselves checked against measurements. In 356 oxide cells both constants were a median 2% above those of a method in VASP, whose static constant erred by about 25% against measured oxides. That one was 1.6 to 1.8 times too high for five of nine films with much La or Zr, and only 0.4 to 0.6 of the four highest measured constants, those of Nb₂O₅, SrTa₂O₆, LaLuO₃ and a bismuth borate.", "electronic_dielectric_constant": 5.43, "static_dielectric_constant": 27.1, "mean_born_charges_e": {"La": 4.51, "O": -2.67, "Ti": 5.31}}, "run_times": ["r²SCAN+rVV10 relaxation, perturbation theory with a field and Allen–Feldman sums in our DFT code (98 atoms): 524 s on 16 vCPUs (AMD EPYC)."]}